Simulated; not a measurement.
{"formula": "C12H14O4Zn", "space_group": "Cc", "property": "Bader charges", "method": {"name": "r²SCAN+rVV10, with Bader's analysis of the density", "program": "our DFT code", "known_error": "In our tests on over 100 crystals, our DFT code's and VASP's mean charges of an element differed by 0.01 e in the median, and by about 0.3 e at most, in perchlorates, where our DFT code's match a calculation with all the electrons."}, "notes": ["Sites are numbered by element in the order of the structure's list, and are given only where an element's atoms differ by 0.05 e or more.", "A Bader charge is not an oxidation state: in a salt it's usually smaller, and in an alloy it also counts how the atoms share the space.", "Our own script averages the atoms' charges, and gives any maximum of the density on a bond between two like atoms of a non-metal or metalloid to those atoms.", "The remaining notes are on the crystal's structure and ground state.", "The gap in r²SCAN+rVV10 is typically 20 to 30% too narrow, by our tests."], "values": {"mean_charges_e": {"Zn": 1.41, "H": 0.01, "C": 0.3, "O": -1.27}, "charges_of_unlike_sites_e": {"C1": 0.05, "C2": 0.0, "C3": 0.05, "C4": 0.0, "C5": 1.66, "C6": 0.0, "C7": 1.69, "C8": 0.05, "C9": 0.05, "C10": 0.01, "C11": 0.01, "C12": 0.01, "O1": -1.24, "O2": -1.3, "O3": -1.27, "O4": -1.27}, "mean_basin_volumes_Å3": {"Zn": 11.0, "H": 6.8, "C": 6.9, "O": 16.5}}, "structure": {"cell": {"a": 7.807, "b": 19.938, "c": 6.662, "beta": 90.83}, "sites": [["Zn", "4a", 0.0046, 0.0373, -0.0145], ["H", "4a", -0.0027, 0.4089, 0.3784], ["H", "4a", 0.0252, 0.2289, 0.2114], ["H", "4a", 0.0628, 0.4462, 0.8331], ["H", "4a", 0.0695, 0.2385, 0.8435], ["H", "4a", 0.1283, 0.3366, 0.3834], ["H", "4a", 0.1414, 0.1673, 0.571], ["H", "4a", 0.213, 0.0931, 0.691], ["H", "4a", 0.249, 0.3424, 0.8436], ["H", "4a", 0.2783, 0.298, 0.0713], ["H", "4a", 0.2919, 0.2074, 0.2574], ["H", "4a", 0.3181, 0.1934, 0.8749], ["H", "4a", 0.3287, 0.2713, 0.5789], ["H", "4a", 0.4635, 0.1611, 0.1594], ["H", "4a", 0.4578, 0.0265, 0.5512], ["C", "4a", 0.0286, 0.2827, 0.9278], ["C", "4a", 0.0369, 0.365, 0.2912], ["C", "4a", 0.1261, 0.3884, 0.0994], ["C", "4a", 0.1849, 0.3261, 0.9806], ["C", "4a", 0.2134, 0.0737, 0.2968], ["C", "4a", 0.2552, 0.1374, 0.6089], ["C", "4a", 0.2845, 0.429, 0.1544], ["C", "4a", 0.3436, 0.1147, 0.4139], ["C", "4a", 0.3813, 0.1783, 0.7367], ["C", "4a", 0.4028, 0.1767, 0.2985], ["C", "4a", 0.4393, 0.24, 0.6194], ["C", "4a", 0.4998, 0.071, 0.4696], ["O", "4a", 0.1379, 0.0998, 0.1464], ["O", "4a", 0.1834, 0.0145, 0.3551], ["O", "4a", 0.3121, 0.482, 0.0552], ["O", "4a", 0.3803, 0.4065, 0.2929]], "relaxed_in": "r²SCAN+rVV10", "starting_structure": "a measured one from the Crystallography Open Database"}, "ground_state": {"method": "r²SCAN+rVV10", "program": "our DFT code", "energy_above_hull_meV_per_atom": 95, "magnetic_order": "none"}, "run_times": {"this_property": ["Our DFT code, r²SCAN+rVV10 single point with Bader charges (62 atoms, 72 k-points): 64 s on 16 vCPUs (AMD EPYC)."]}}